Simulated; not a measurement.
{"formula": "Hf2O(PO4)2", "space_group": "C2/m", "property": "Raman spectrum", "method": {"name": "harmonic modes at Γ, from force constants, Born charges and Raman tensors by perturbation theory in r²SCAN, with Placzek's formula for a powder's areas at 532 nm and 300 K, off resonance", "program": "The DFT code, with our own scripts for the modes, their symmetries and their areas", "known_error": "In our tests on 40 insulators, half of 110 measured Raman lines were met within 1.4%, and nine in ten within 7%; the line of largest area was the one that is measured strongest in 8 of 10 crystals (whose spectra we took from memory), and no efficiency was set against a measured one."}, "notes": ["Strongest means of largest area. Widths aren't calculated, and a narrow line may stand taller.", "Only a few kinds of bond are examined in naming a mode's motion, so it may also stretch others.", "The values leave out spin–orbit coupling.", "The remaining notes are on the crystal's structure and ground state.", "The gap in r²SCAN is typically 20 to 30% too narrow, by our tests."], "values": {"lines_allowed_by_symmetry": 39, "strongest_line_cm-1": 1031, "strongest_line_percent_of_area": 11, "strongest_line_efficiency_1e-9_per_cm_per_sr": 35, "total_efficiency_1e-9_per_cm_per_sr": 300, "lines": [{"frequency_cm-1": 54, "symmetry": "Bg", "area_percent_of_strongest": 13, "kinetic_energy_and_motion": "Hf 55%, O 41%"}, {"frequency_cm-1": 89, "symmetry": "Bg", "area_percent_of_strongest": 4, "kinetic_energy_and_motion": "Hf 60%, O 39%"}, {"frequency_cm-1": 100, "symmetry": "Ag", "area_percent_of_strongest": 12, "kinetic_energy_and_motion": "Hf 67%, O 23%"}, {"frequency_cm-1": 107, "symmetry": "Bg", "area_percent_of_strongest": 3, "kinetic_energy_and_motion": "O 69%, Hf 20%"}, {"frequency_cm-1": 122, "symmetry": "Bg", "area_percent_of_strongest": 7, "kinetic_energy_and_motion": "O 79%; turns PO₄ groups"}, {"frequency_cm-1": 131, "symmetry": "Ag", "area_percent_of_strongest": 8, "kinetic_energy_and_motion": "Hf 80%"}, {"frequency_cm-1": 138, "symmetry": "Ag", "area_percent_of_strongest": 8, "kinetic_energy_and_motion": "Hf 76%, O 17%"}, {"frequency_cm-1": 155, "symmetry": "Bg", "area_percent_of_strongest": 3, "kinetic_energy_and_motion": "O 84%; turns PO₄ groups"}, {"frequency_cm-1": 162, "symmetry": "Ag", "area_percent_of_strongest": 46, "kinetic_energy_and_motion": "O 48%, Hf 36%, P 15%"}, {"frequency_cm-1": 184, "symmetry": "Ag", "area_percent_of_strongest": 49, "kinetic_energy_and_motion": "O 80%"}, {"frequency_cm-1": 201, "symmetry": "Bg", "area_percent_of_strongest": 1, "kinetic_energy_and_motion": "O 91%"}, {"frequency_cm-1": 225, "symmetry": "Ag", "area_percent_of_strongest": 11, "kinetic_energy_and_motion": "Hf 83%"}, {"frequency_cm-1": 234, "symmetry": "Ag", "area_percent_of_strongest": 53, "kinetic_energy_and_motion": "O 61%, P 23%, Hf 16%; shifts PO₄ groups"}, {"frequency_cm-1": 260, "symmetry": "Ag", "area_percent_of_strongest": 5, "kinetic_energy_and_motion": "O 87%; turns PO₄ groups"}, {"frequency_cm-1": 268, "symmetry": "Bg", "area_percent_of_strongest": 2, "kinetic_energy_and_motion": "O 96%"}, {"frequency_cm-1": 276, "symmetry": "Ag", "area_percent_of_strongest": 65, "kinetic_energy_and_motion": "O 72%, P 21%"}, {"frequency_cm-1": 301, "symmetry": "Ag", "area_percent_of_strongest": 19, "kinetic_energy_and_motion": "O 66%, P 20%; stretches Hf–O"}, {"frequency_cm-1": 323, "symmetry": "Bg", "area_percent_of_strongest": 19, "kinetic_energy_and_motion": "O 82%"}, {"frequency_cm-1": 353, "symmetry": "Bg", "area_percent_of_strongest": 30, "kinetic_energy_and_motion": "O 80%; stretches Hf–O"}, {"frequency_cm-1": 393, "symmetry": "Bg", "area_percent_of_strongest": "<1", "kinetic_energy_and_motion": "O 96%; bends PO₄ groups"}, {"frequency_cm-1": 403, "symmetry": "Bg", "area_percent_of_strongest": "<1", "kinetic_energy_and_motion": "O 100%; bends PO₄ groups"}, {"frequency_cm-1": 442, "symmetry": "Ag", "area_percent_of_strongest": 37, "kinetic_energy_and_motion": "O 97%; bends PO₄ groups"}, {"frequency_cm-1": 478, "symmetry": "Ag", "area_percent_of_strongest": 27, "kinetic_energy_and_motion": "O 98%; bends PO₄ groups"}, {"frequency_cm-1": 516, "symmetry": "Ag", "area_percent_of_strongest": 37, "kinetic_energy_and_motion": "O 98%; stretches Hf–O"}, {"frequency_cm-1": 553, "symmetry": "Bg", "area_percent_of_strongest": "<1", "kinetic_energy_and_motion": "O 63%, P 33%; bends PO₄ groups"}, {"frequency_cm-1": 565, "symmetry": "Bg", "area_percent_of_strongest": "<1", "kinetic_energy_and_motion": "O 64%, P 33%; bends PO₄ groups"}, {"frequency_cm-1": 569, "symmetry": "Ag", "area_percent_of_strongest": 2, "kinetic_energy_and_motion": "O 68%, P 31%; bends PO₄ groups"}, {"frequency_cm-1": 613, "symmetry": "Ag", "area_percent_of_strongest": 9, "kinetic_energy_and_motion": "O 69%, P 30%; bends PO₄ groups"}, {"frequency_cm-1": 633, "symmetry": "Ag", "area_percent_of_strongest": 6, "kinetic_energy_and_motion": "O 68%, P 30%; bends PO₄ groups"}, {"frequency_cm-1": 659, "symmetry": "Ag", "area_percent_of_strongest": 21, "kinetic_energy_and_motion": "O 66%, P 33%; bends PO₄ groups"}, {"frequency_cm-1": 715, "symmetry": "Ag", "area_percent_of_strongest": 47, "kinetic_energy_and_motion": "O 97%; stretches Hf–O"}, {"frequency_cm-1": 978, "symmetry": "Ag", "area_percent_of_strongest": 9, "kinetic_energy_and_motion": "O 67%, P 33%; stretches P–O antisymmetrically"}, {"frequency_cm-1": 1016, "symmetry": "Ag", "area_percent_of_strongest": 40, "kinetic_energy_and_motion": "O 66%, P 34%; stretches P–O antisymmetrically"}, {"frequency_cm-1": 1031, "symmetry": "Ag", "area_percent_of_strongest": 100, "kinetic_energy_and_motion": "O 79%, P 21%; stretches P–O"}, {"frequency_cm-1": 1034, "symmetry": "Bg", "area_percent_of_strongest": 15, "kinetic_energy_and_motion": "O 59%, P 41%; stretches P–O antisymmetrically"}, {"frequency_cm-1": 1047, "symmetry": "Ag", "area_percent_of_strongest": 32, "kinetic_energy_and_motion": "O 79%, P 21%; stretches P–O"}, {"frequency_cm-1": 1073, "symmetry": "Ag", "area_percent_of_strongest": 55, "kinetic_energy_and_motion": "O 93%; stretches P–O"}, {"frequency_cm-1": 1117, "symmetry": "Bg", "area_percent_of_strongest": 45, "kinetic_energy_and_motion": "O 58%, P 42%; stretches P–O antisymmetrically"}, {"frequency_cm-1": 1152, "symmetry": "Ag", "area_percent_of_strongest": 34, "kinetic_energy_and_motion": "O 73%, P 27%; stretches P–O antisymmetrically"}], "optical_modes_by_where_symmetry_allows_them": {"Raman": "24Ag + 15Bg", "infrared": "14Au + 22Bu"}, "mean_electronic_permittivity": 3.12}, "structure": {"cell": {"a": 13.692, "b": 6.59, "c": 10.075, "beta": 131.69}, "sites": [["Hf", "4i", 0.0571, 0, 0.4028], ["Hf", "4i", 0.3158, 0, 0.8649], ["P", "4i", 0.1698, 0, 0.0427], ["P", "4i", 0.4075, 0, 0.6639], ["O", "4i", 0.0327, 0, 0.8566], ["O", "4i", 0.1142, 0, 0.6565], ["O", "4i", 0.2667, 0, 0.5963], ["O", "4i", 0.2732, 0, 0.025], ["O", "4i", 0.4847, 0, 0.8668], ["O", "8j", 0.0696, 0.3108, 0.3965], ["O", "8j", 0.1849, 0.1899, 0.1422]], "relaxed_in": "r²SCAN", "starting_structure": "a calculated one from the Materials Project"}, "ground_state": {"method": "r²SCAN", "program": "dft", "energy_above_hull_meV_per_atom": 0, "magnetic_order": "none"}, "notes_on_the_results": {"notes": ["In the vibration at 1031 cm⁻¹, with the largest move of an atom taken as 0.1 Å, the first-order changes of length include −0.04 to +0.13 Å for P–O (1.51 to 1.56 Å long, and changing most at 1.56) and −0.09 to +0.02 Å for Hf–O (2.00 to 2.31 Å long, and changing most at 2.22).", "For the three strongest lines, the sites with at least 15% of the kinetic energy are: O5 (42%) and O3 (22%) in the Ag line at 1031 cm⁻¹; O7 (32%) and O5 (18%) in the Ag line at 276 cm⁻¹; O7 (72%) in the Ag line at 1073 cm⁻¹. An element's sites are numbered in the structure's order.", "A separate calculation of its harmonic spectrum, by frozen waves, found no imaginary mode at its own wavevectors."]}, "run_times": {"this_property": ["r²SCAN DFPT Γ-point phonons, permittivity and Born charges with their ground state (26 atoms, 36 k-points, further k-points of its own for the field's response): 92 s on 16 vCPUs (AMD EPYC).", "r²SCAN DFPT Raman tensors and χ⁽²⁾ with their ground state (26 atoms, 18 k-points, 48-point k-mesh for the density and further k-points of its own for the field's response): 90 s on 16 vCPUs (AMD EPYC).", "Together these used 49 vCPU-minutes."]}}